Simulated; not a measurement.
{"formula": "Zr2Au", "space_group": "C2/m", "property": "electric field gradients and quadrupole couplings", "method": {"name": "r²SCAN", "program": "dft", "known_error": "These runs use's own PAW data, which differ from the ground state's."}, "notes": ["The gradients are for atoms at rest. Vzz is the tensor's principal value of largest size. A coupling is the size of eQVzz/h, for the isotope's tabulated quadrupole moment Q (Stone, IAEA, INDC(NDS)-0833, 2021). A site's number counts its element's sites in the structure's order.", "Spin–orbit coupling is left out, which can move the gradients at and beside Au. In our tests it moved some heavy elements' by next to nothing, and Bi's in Bi₂Se₃ by over half."], "caution": "Some of these results are doubtful; see the notes after them.", "values": {"sites": {"Zr1": {"Vzz_1e21_V_per_m2": 2.49, "asymmetry": 0.47, "isotope": "91Zr", "quadrupole_coupling_size_MHz": 10.6, "highest_NQR_line_MHz": 3.06}, "Zr2": {"Vzz_1e21_V_per_m2": -3.4, "asymmetry": 0.92, "isotope": "91Zr", "quadrupole_coupling_size_MHz": 14.5, "highest_NQR_line_MHz": 3.88}, "Au": {"Vzz_1e21_V_per_m2": -20.4, "asymmetry": 0.68, "Vzz_axis": "at 74° to its shortest bond (to Zr)", "isotope": "197Au", "quadrupole_coupling_size_MHz": 270, "highest_NQR_line_MHz": 145}}}, "structure": {"cell": {"a": 12.195, "b": 3.367, "c": 6.368, "beta": 104.87}, "sites": [["Zr", "4i", 0.0195, 0, 0.2588], ["Zr", "4i", 0.3225, 0, 0.3789], ["Au", "4i", 0.3385, 0, 0.9296]], "relaxed_in": "r²SCAN", "starting_structure": "a calculated one from the Alexandria database"}, "ground_state": {"method": "r²SCAN", "program": "dft", "energy_above_hull_meV_per_atom": 78, "magnetic_order": "none"}, "notes_on_the_results": {"notes": ["By Löwdin's projections in the DFT code, Au's d orbitals hold 9.55 electrons, and dxy + dx²−y² − (dxz + dyz)/2 − dz² is +0.04, with z along the axis of Vzz. These counts move charge from anions to cations, so they compare only between sites with like neighbours, and to about 0.03 electron. A positive imbalance makes Vzz more positive, but uneven p orbitals, which aren't counted, often outweigh it.", "The gradient at Au is less sure than the known error says. Those of linear gold(I) were 11 to 38% too small, and those of square-planar gold(III) up to 1.9 mm/s off, most of all where the measured one is near zero.", "At Zr1 and Zr2, a coarser mesh of k-points may change the gradient by up to a quarter, or by 0.04 × 10²¹ V/m² where it is small.", "Where the asymmetry is near 1, Vzz's sign and axis say little.", "The remaining notes are on the crystal's structure and ground state.", "The crystal lies 78 meV per atom above another structure of this formula, a measured one (COD 1510330) in space group I4/mmm."]}, "run_times": {"this_property": ["r²SCAN single point with electric field gradients (6 atoms, 3,456 k-points): 24 s on 16 vCPUs (Intel Xeon).", "r²SCAN single point with electric field gradients on a coarser k-mesh as a check (6 atoms, 1,600 k-points): 1.9 min on 4 vCPUs (Intel Xeon).", "r²SCAN single point (6 atoms, 768 k-points): 56 s on 4 vCPUs (Intel Xeon).", "Together these used 18 vCPU-minutes."]}}